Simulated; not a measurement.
{"formula": "NbFe2B", "space_group": "Cmcm", "property": "Bader charges", "method": {"name": "r²SCAN, with Bader's analysis of the density", "program": "our DFT code", "known_error": "In our tests on over 100 crystals, our DFT code's and VASP's mean charges of an element differed by 0.01 e in the median, and by about 0.3 e at most, in perchlorates, where our DFT code's match a calculation with all the electrons."}, "notes": ["A Bader charge is not an oxidation state: in a salt it's usually smaller, and in an alloy it also counts how the atoms share the space.", "Our own script averages the atoms' charges, and gives any maximum of the density on a bond between two like atoms of a non-metal or metalloid to those atoms.", "Electrons between the atoms, as in an electride, count as an atom's unless the density has a maximum there.", "The remaining notes are on the crystal's structure and ground state.", "r²SCAN puts the magnetic metals Cr, Fe and Co too low in energy beside many of their compounds, so one that has been made can seem unstable, most of all where that element is among its competing phases.", "r²SCAN can give a metal moments that are too large, or that the real one lacks, and can choose the wrong order."], "caution": "The crystal's structure or ground state is in some doubt; see the notes after the results.", "values": {"mean_charges_e": {"Nb": 1.16, "Fe": -0.1, "B": -0.97}, "mean_basin_volumes_Å3": {"Nb": 13.0, "Fe": 11.3, "B": 9.2}}, "structure": {"cell": {"a": 3.097, "b": 8.785, "c": 6.589}, "sites": [["Nb", "4c", 0, 0.0541, 0.25], ["Fe", "8f", 0, 0.3478, 0.0543], ["B", "4c", 0, 0.7693, 0.25]], "relaxed_in": "r²SCAN", "starting_structure": "a calculated one from the Alexandria database"}, "ground_state": {"method": "r²SCAN", "program": "our DFT code", "energy_above_hull_meV_per_atom": 111, "magnetic_order": "antiferromagnetic"}, "notes_on_the_results": {"notes": ["The remaining notes are on the crystal's structure and ground state.", "Against the structure on which the magnetic orders were first compared, the lowest one's relaxation strains the crystal by up to 1.1% and shifts atoms by up to 0.07 Å."]}, "run_times": {"this_property": ["Our DFT code, r²SCAN single point with Bader charges (16 atoms, 480 k-points, spin-polarised): 41 s on 16 vCPUs (AMD EPYC)."]}}